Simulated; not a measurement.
{"series": "Core levels after adsorption of F on bare Cu", "what_changes": "the face", "about": "These values are gathered from the members' own records, and the series may have further members that aren't given here. A pair of members is compared in the methods that have both. The methods disagree on it if two put it in opposite orders, each by more than any stated margin, and it's otherwise too close to tell if one is within that margin. Signs are counted likewise. A percentage is null where the mean size is within the margin. Agreement between methods doesn't show that they're right.", "quantities": [{"quantity": "F 1s binding energy from the Fermi level, in eV", "methods_and_checks": ["Plane-wave PAW DFT in VASP 6.6.1, as the difference of total energies with and without a core hole, corrected on a surface for the hole's periodic images. Each functional takes the same structure, which r²SCAN+rVV10 in our DFT code relaxed, mostly from a learned potential's proposal. Each element's binding energies are tied to one measured line, so the functionals' agreement on their size shows little, and it's their changes between members that test them. The runs have a frozen core, and on our test molecules r²SCAN's 2p shifts of Al, Si, P and S were on average 6 to 7% larger than all-electron PySCF's, by up to 0.6 eV, and some metals' were off by as large a share or more. A small shift whose initial- and final-state parts nearly cancel can be off by a larger one. A member with unlike atoms of an element gives the sort that its note names. Unless the quantity names an element, that atom can be of another element from one member to the next, as the one that binds comes first. Outside metals each face has its own zero, its vacuum level, so a change of binding energy between faces includes that of their potentials, and spectra wouldn't show it as it stands. Members can differ in their site and coverage, and their own records have the known errors."], "members": [{"member": "bare Cu(111)", "note": "1s of F, bonded to 3 Cu of the surface; its sort is unchecked against measurements", "r²SCAN": 683.06, "RPBE": 683.08, "PBEsol": 683.15}, {"member": "bare Cu(100)", "note": "1s of F, bonded to 2 Cu of the surface; its sort is unchecked against measurements", "r²SCAN": 682.8, "RPBE": 682.83, "PBEsol": 682.89}], "agreement": {"margin": 0.1, "all methods": {"on_each_member's_sign": {"agree": 2, "disagree": 0}, "on_each_pair's_order": {"agree": 1, "disagree": 0}}, "RPBE against r²SCAN": {"on_each_member's_sign": {"agree": 2, "disagree": 0}, "on_each_pair's_order": {"agree": 1, "disagree": 0}, "mean_difference": 0.025, "mean_absolute_difference_as_percent_of_the_mean_size": 0.0, "mean_absolute_difference_in_changes_between_members_as_percent_of_their_mean_size": 3.8}, "PBEsol against r²SCAN": {"on_each_member's_sign": {"agree": 2, "disagree": 0}, "on_each_pair's_order": {"agree": 1, "disagree": 0}, "mean_difference": 0.09, "mean_absolute_difference_as_percent_of_the_mean_size": 0.0, "mean_absolute_difference_in_changes_between_members_as_percent_of_their_mean_size": 0.0}}}, {"quantity": "shift from the substrate's own line, of a surface atom that the species has changed, in eV", "methods_and_checks": ["Plane-wave PAW DFT in VASP 6.6.1, as the difference of total energies with and without a core hole, corrected on a surface for the hole's periodic images. Each functional takes the same structure, which r²SCAN+rVV10 in our DFT code relaxed, mostly from a learned potential's proposal. Each element's binding energies are tied to one measured line, so the functionals' agreement on their size shows little, and it's their changes between members that test them. The runs have a frozen core, and on our test molecules r²SCAN's 2p shifts of Al, Si, P and S were on average 6 to 7% larger than all-electron PySCF's, by up to 0.6 eV, and some metals' were off by as large a share or more. A small shift whose initial- and final-state parts nearly cancel can be off by a larger one. A member with unlike atoms of an element gives the sort that its note names. Unless the quantity names an element, that atom can be of another element from one member to the next, as the one that binds comes first. Outside metals each face has its own zero, its vacuum level, so a change of binding energy between faces includes that of their potentials, and spectra wouldn't show it as it stands. Members can differ in their site and coverage, and their own records have the known errors."], "members": [{"member": "bare Cu(111)", "note": "2p3/2 of surface Cu bonded to 9 Cu, and to F of the species; its sort is unchecked against measurements", "r²SCAN": -0.46, "RPBE": -0.47, "PBEsol": -0.47}, {"member": "bare Cu(100)", "note": "2p3/2 of surface Cu bonded to 8 Cu, and to F of the species; its sort is unchecked against measurements", "r²SCAN": -0.64, "RPBE": -0.64, "PBEsol": -0.64}], "agreement": {"margin": 0.1, "all methods": {"on_each_member's_sign": {"agree": 2, "disagree": 0}, "on_each_pair's_order": {"agree": 1, "disagree": 0}}, "RPBE against r²SCAN": {"on_each_member's_sign": {"agree": 2, "disagree": 0}, "on_each_pair's_order": {"agree": 1, "disagree": 0}, "mean_difference": -0.005, "mean_absolute_difference_as_percent_of_the_mean_size": 0.9, "mean_absolute_difference_in_changes_between_members_as_percent_of_their_mean_size": 5.6}, "PBEsol against r²SCAN": {"on_each_member's_sign": {"agree": 2, "disagree": 0}, "on_each_pair's_order": {"agree": 1, "disagree": 0}, "mean_difference": -0.005, "mean_absolute_difference_as_percent_of_the_mean_size": 0.9, "mean_absolute_difference_in_changes_between_members_as_percent_of_their_mean_size": 5.6}}}]}